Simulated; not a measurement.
{"formula": "HgCrO4", "space_group": "Cmcm", "property": "band gap under pressure", "method": {"name": "r²SCAN, from cells of slightly less and more volume with the shape and atoms relaxed, at 0 K", "program": "dft", "known_error": "In our tests of r²SCAN on nine mostly stiff crystals without moments, the gap's dE/d ln V was on average 1.0 eV from the measured one and its dE/dP 7 meV per GPa, though a soft crystal's error per GPa can be many times that."}, "notes": ["The slopes leave out spin–orbit coupling, which can change them.", "The remaining notes are on the crystal's structure and ground state.", "The gap in r²SCAN is typically 20 to 30% too narrow, by our tests."], "caution": "Some of these results are doubtful; see the notes after them.", "structure": {"cell": {"a": 5.734, "b": 8.803, "c": 7.135}, "sites": [["Hg", "4a", 0, 0, 0], ["Cr", "4c", 0, 0.3624, 0.25], ["O", "8f", 0, 0.2583, 0.0637], ["O", "8g", 0.2403, 0.4716, 0.25]], "relaxed_in": "r²SCAN", "starting_structure": "a calculated one from the Materials Project"}, "values": {"gap_slope_with_pressure_meV_per_GPa": -14.9, "gap_slope_with_log_volume_eV": 0.66, "least_direct_gap_slope_with_log_volume_eV": 0.68, "hydrostatic_bulk_modulus_GPa": 44.5}, "ground_state": {"method": "r²SCAN", "program": "dft", "energy_above_hull_meV_per_atom": 0, "band_gap_eV": 1.76, "band_gap_with_spin_orbit_eV": 1.72, "magnetic_order": "none"}, "notes_on_the_results": {"notes": ["With 2% less and more volume (steps of 0.02 in ln V), and the shape and atoms relaxed, the pressure changes by +0.89 and −0.89 GPa, which is a bulk modulus of 44.5 GPa. Each 1% of volume changes a by −0.04%, b by 0.70% and c by 0.34%.", "The r²SCAN gap changes by −15 meV when squeezed and by +12 meV when stretched, so dE/d ln V is 0.66 eV and dE/dP is −14.9 meV per GPa.", "The gap stays direct, so the least direct gap has nearly the same slope.", "A slope of under 1 eV in the volume is within the method's error, so even its sign is unsure."]}, "run_times": {"this_property": ["r²SCAN relaxation in a fixed cell, 4 runs (12 atoms, 240 k-points): from 10 s (2 steps) to 43 s (5 steps) on 4 vCPUs, summing to 99 s.", "r²SCAN relaxation in a fixed cell, 4 runs (12 atoms, 240 k-points, 2 steps): 9 to 13 s each on 16 vCPUs (AMD EPYC), summing to 43 s.", "r²SCAN single point with band energies, 3 runs (12 atoms, 48 k-points, bands at 45 k-points): 14 to 17 s each on 4 vCPUs (AMD EPYC), summing to 47 s.", "Together these used 21 vCPU-minutes."]}}